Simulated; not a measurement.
{"formula": "Fr2VCl5F", "space_group": "I4mm", "property": "magnetic ground state among collinear orders", "method": {"name": "r²SCAN+U+rVV10 (U = 1 eV on V)", "program": "dft", "known_error": "On oxides and halides with a U in our tests, it told rightly whether a magnet has a net moment or is an antiferromagnet in 158 of 184, missed measured ordered moments by 0.3 μB on average, and gave an order to 10 of 11 that really have none."}, "notes": ["The moments are spins alone, and a site's is that within a sphere whose radius is about 0.4 of its atom's shortest bond.", "A label such as Cl1 counts that element's sites, in the structure's order.", "The values with spin–orbit coupling rest on a further run, with no atom moved and the spins started along c. All the others leave it out.", "Nearly all the compounds of Fr from which the hull is built are copies of like elements' compounds, so a missing competing phase is likelier than usual.", "In our tests on five chlorides and bromides, the gap in r²SCAN with a U was up to 1.5 eV too narrow. We have tested no fluoride, whose gap may be several eV too narrow.", "A U can give moments to a compound with one d electron that really has none, as it does the metal SrVO₃, and VO₂, whose ions really pair."], "caution": "Some of these results are doubtful; see the notes after them.", "values": {"magnetic_order": "antiferromagnetic", "kind_of_order_is_decided_in_this_method": false, "net_moment_μB_per_formula_unit": 0.0, "site_moments_μB": {"V": [0.76, -0.76], "Cl1": [0.03, -0.03], "F": [0.03, -0.03]}, "with_spin_orbit": {"sizes_of_spin_moments_μB": {"V": 0.76}}, "without_it_on_the_same_k_points": {"sizes_of_spin_moments_μB": {"V": 0.76}}, "list_of_orders": [{"order": "the ground state's order (spins opposed in half of the V–V pairs at 7.20 Å and all at 7.28 Å)", "energy_meV_per_magnetic_atom": -0.5}, {"order": "spins opposed in half of the V–V pairs at 7.20 Å and half at 7.28 Å", "energy_meV_per_magnetic_atom": -0.2}, {"order": "spins opposed in all of the V–V pairs at 7.20 Å and none at 7.28 Å", "energy_meV_per_magnetic_atom": 0.0}, {"order": "parallel spins", "energy_meV_per_magnetic_atom": 0}]}, "structure": {"cell": {"a": 7.276, "c": 10.082}, "sites": [["Fr", "4b", 0, 0.5, 0], ["V", "2a", 0, 0, 0.2485], ["Cl", "2a", 0, 0, 0.4775], ["Cl", "8c", 0.2281, 0.2281, 0.2494], ["F", "2a", 0, 0, 0.0728]], "relaxed_in": "r²SCAN+U+rVV10 (U = 1 eV on V)", "starting_structure": "a guess, made by putting other elements into another crystal's structure, with its cell estimated from like compounds, by learned potentials and a fit to DFT's volumes"}, "ground_state": {"method": "r²SCAN+U+rVV10", "program": "dft", "energy_above_hull_meV_per_atom": 1}, "notes_on_the_results": {"notes": ["By their coarse meshes of k-points, the list's energies can be several meV off.", "The magnetic order is undecided, since the lowest states are too close to rank with confidence. One of them has a net moment of 1.0 μB per formula unit, and the values are for another. Spins are opposed in half of the V–V pairs at 7.20 Å and in all at 7.28 Å. The spins form alternating (110) layers, 5.1 Å apart. With its spins parallel, the net moment is 1.00 μB per formula unit, which counts the spin outside the spheres too. The spins lie 7.2 Å or more apart and hardly couple, so they would be paramagnetic at all but the lowest temperatures.", "This is the lowest state found from five collinear starts. The list's distances and energies, per V, are from rougher runs with fewer k-points, on the structure relaxed from parallel spins. With the full k-points, and relaxed only where that promised a gain, this state lies 0.4 meV per V below parallel spins. Relaxing this order promised next to no gain, so its structure is the one to which the parallel start relaxed. The gap depends on the order: in r²SCAN+U+rVV10 and on the same k-points, another state, with a net moment of 1.0 μB per formula unit, has a gap that is 0.06 eV narrower. The list leaves out the state without moments, which lies at +822.", "The electrons with a U may settle in several states, and this is the lowest that a search found in this cell."]}}